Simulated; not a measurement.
{"subject": "A step of wet etching: the Si–O bond of Si(OH)₃–OSn(OH)₃, attacked in water by F⁻, with 3 further water molecules", "context": "The cluster is a free molecule that stands for one site of a silicate of Sn, with no lattice to hold it. A metal starts with at most four neighbours here, fewer than it has in many solids, and so may react far more easily than its film. Its levels include its uptake of water, which is taken to be fast, so they aren't like for like with a nonmetal's. It can take up only the case's own few waters, which it shares with any second metal, so it may still have too few. The etchant is met in ammonium fluoride and buffered HF. Clusters and etchants are crossed systematically, so this needn't be a workable etch, and one step's rate isn't a film's etch rate.", "cluster_smiles": "[OH][Sn]([OH])([OH])[O:2][Si:1](O)(O)O", "etchant_smiles": "[F-:3]", "numbered_atoms": "1 is the centre, 2 leaves it, and 3 or an atom like it attacks. Protons on N, O, S and halogens are free to move, so the names are of the starting forms.", "total_charge": -1, "method": {"search": "A learned potential (OrbMol-v2), with a correction for the solvent that we fitted to DFT, searched at random for the complexes, intermediates and saddles, with protons passing directly or by way of the other molecules. It kept only paths on which the named etchant breaks the named bond, though a water may bind the centre too, and which leave the cluster's other bonds whole. So an attack by another of the molecules, on another bond or on a capping group may be faster. It also left out structures with a further bridge to a metal, which can be much lower. Most of that search ran on a quicker network that we taught to copy the potential, which then refined the lowest. A second search tried more of the waters on each metal, and other ways of sharing them and their protons, at the minima and saddles of the likelier paths, and a third did so again at those that then seemed to decide the barrier. DFT converged those that seemed clearly lower, and ωB97M-V chose among them. B3LYP-D4 binds each of a metal's ligands about 10 kJ/mol more weakly than ωB97M-V. That, and its liking for H₃O⁺, were then allowed for in choosing those forms, the paths and the side wells. All structures are closed shells, so no path by way of radicals, or of the solid's own electrons and holes, was searched.", "structures_and_vibrations": "B3LYP-D4 in PySCF, in a C-PCM continuum of water with SMD's radii (but at least 2 Å for metals), then converged the lowest candidates, followed each saddle downhill to both its ends by relaxations in short steps, and gave the vibrations, by differences of its forces. Its basis is def2-SVP on H to F, and def2-TZVP on heavier atoms without the main groups' f functions, with diffuse functions on N, chalcogens and halogens. Every structure, vibration and energy here is from DFT or beyond. ", "energies": "Final energies are single points by PySCF, in the def2-TZVPD basis with density fitting, in SMD's continuum of water at 25 °C, with SMD18's radii for Br and I and at least 2 Å for each metal. Elements past Kr have def2's scalar-relativistic core potentials, and there is no other relativity, no spin–orbit coupling and no counterpoise correction. The second continuum is C-PCM, with 1.2 times the van der Waals radii (1.32 Å for H, and at least 2.4 Å for metals) and no surface tensions. The values in a vacuum are on the same structures. There most ions with two or more negative charges don't bind their last electrons, which only the basis holds in. CCSD(T) is a composite estimate of its basis limit in a vacuum, with ωB97M-V's solvation energy added: Hartree–Fock in quadruple zeta, MP2's correlation extrapolated from triple and quadruple zeta (both by PySCF), and Psi4's DLPNO-CCSD(T) less its local MP2 in triple zeta, with its normal cut-offs, but for a tight one on pairs and looser ones on triples. The bases are jun-cc-pV(n+d)Z for H, B to F and Al to Cl, cc-pwCVnZ for the d block, and aug-cc-pwCVnZ less its highest diffuse shell for the heavier p block, with core potentials from Cu on. The d block's outer cores and the heavier p block's d shells are correlated, and other cores are frozen. On 14 small reactions of ours, the local approximation was 0.014 eV (0.6% of their mean size) from canonical CCSD(T) on average, and at most 0.04 eV (3%), and bound every complex a little too weakly.", "charges_and_bond_orders": "Charges, Wiberg's bond orders (both in intrinsic atomic orbitals) and frontier levels are ωB97M-V's in SMD. Atoms are numbered by their lines in that point's own structure, and angles are in degrees.", "free_energies": "A free energy adds to each method's energy the zero-point and thermal terms of a rigid rotor and harmonic oscillator, with Grimme's free-rotor entropy for soft modes, at 1 mol/L. Each state is the lowest arrangement that was found for it, with no symmetry number or entropy of conformers, so values are for one bond. Changes of conformer and of hydrogen bonds, the moves of protons away from an intermediate's centre or within the reactants' and products' complexes, and a metal's uptake of water are all taken to be fast.", "barriers_and_rates": "The barrier is the largest rise in free energy along the path, from the separate reactants, their complex, or any intermediate that is reached before that rise's top. B3LYP-D4, with estimated thermal terms, judges which minima off the path are so reached. But where such a minimum seemed deep enough to raise the barrier, and its way in lay within about 30 kJ/mol of that top, ωB97M-V at 25 °C settles it for all methods. Every method's barrier is along the path that is lowest by ωB97M-V, which needn't be its own lowest. Rates are Eyring's, with no tunnelling or recrossing. The continuum is that of pure water at 25 °C at every temperature, which is a rough stand-in for a hot or concentrated bath, and its own entropy is counted in the energy. Bringing molecules together costs a gas's entropy here, so a barrier from the separate reactants probably grows too fast with temperature, by roughly 15 kJ/mol in 100 K, and these rates give no reliable activation energy."}, "known_errors": "These calculations missed their check against measurements, in every method. On 31 measured rates of molecules in water, ωB97M-V's barriers are 13 kJ/mol (17%) off on average, which is over a hundredfold in rate. It orders 49 of 53 clearly different pairs of molecules' rates rightly, but its differences are about as far off as the measured ones are large. Against 19 etch rates of Si, Ge and their compounds, each taken as one site's barrier, it's 27 kJ/mol (30%) off, and orders only 16 of 21 clear pairs rightly, so it doesn't predict selectivities. Its 22 activation energies are 30 kJ/mol (51%) too low on average. No molecule tested an oxidation, fluoride's attack on Si, or any bond of Si or Ge but Si–O, and nothing tested HfO₂, ZrO₂, a low-k film or any III–V compound but AlN. For Si–O bonds, ωB97M-V's barriers are 13 kJ/mol (19%) too high on average for four methylsiloxanes with H₃O⁺ and OH⁻, but 30 (30%) too low against six etch rates of silica. In our own tests, three new searches in place of the one, with an earlier and less thorough way of following them up, moved 102 barriers by 4 kJ/mol (6%) on average, 13 of them by over 10, and by at most 26. Converging and vibrating the structures again in a triple-zeta basis on every atom moved 21 smaller cases' barriers by 1.2 kJ/mol (1.4%) on average, and by at most 4. The forces leave out the grid's response. Adding it, on a finer grid, moved 34 structures' free energies by 0.3 kJ/mol on average (0.4% of a typical barrier), and by at most 3.", "separate_reactants": {"about": "The zero of every level is the cluster alone at 1 mol/L, and the etchant together with its waters at 1 mol/L, each in the continuum. Its metal has taken up no more water there, so the other levels include any that it then binds.", "cluster": {"centre": "Si2", "centre's_charge": 1.94, "centre's_neighbours": [{"atoms": "Si2–O5", "group": "O(Sn), which leaves", "length_ang": 1.633, "bond_order": 0.76, "charge": -1.03, "hydrogen_bonds_accepted": 0}, {"atoms": "Si2–O1", "group": "OH", "length_ang": 1.639, "bond_order": 0.75, "charge": -0.93, "hydrogen_bonds_accepted": 0, "angle_from_the_leaving_atom": 109}, {"atoms": "Si2–O3", "group": "OH", "length_ang": 1.637, "bond_order": 0.74, "charge": -0.92, "hydrogen_bonds_accepted": 0, "angle_from_the_leaving_atom": 111}, {"atoms": "Si2–O4", "group": "OH", "length_ang": 1.636, "bond_order": 0.74, "charge": -0.92, "hydrogen_bonds_accepted": 0, "angle_from_the_leaving_atom": 112}], "highest_filled_eV": -11.236, "lowest_empty_eV": -0.272}, "etchant_with_its_waters": {"molecules": "F⁻ + 3 H₂O", "highest_filled_eV": -11.043, "imaginary_modes_counted_as_real_per_cm": ["44i"]}}, "mechanism": "associative: the centre takes a new group, and the bond breaks afterwards", "lowest_path_found": [{"point": "the reactants' complex", "molecules": "SiSnH₁₀O₉ + F⁻ + H₂O", "free_energy_at_25_C_kJ_per_mol": {"ωB97M-V": -54.7, "PBE0-D3(BJ)": -47.1, "r²SCAN-D4": -68.3, "LC-ωPBE-D3(BJ)": -47.8, "ωB97M-V in C-PCM": -68.8}, "energy_without_thermal_terms_by_ωB97M-V_kJ_per_mol": -141.2, "centre": "Si6", "centre's_charge": 1.91, "centre's_neighbours": [{"atoms": "Si6–O5", "group": "O(Sn), which leaves", "length_ang": 1.618, "bond_order": 0.81, "charge": -1.06, "hydrogen_bonds_accepted": 0}, {"atoms": "Si6–O7", "group": "OH", "length_ang": 1.65, "bond_order": 0.72, "charge": -0.92, "hydrogen_bonds_accepted": 0, "angle_from_the_leaving_atom": 113}, {"atoms": "Si6–O8", "group": "OH", "length_ang": 1.647, "bond_order": 0.74, "charge": -0.96, "hydrogen_bonds_accepted": 0, "angle_from_the_leaving_atom": 109}, {"atoms": "Si6–O9", "group": "OH", "length_ang": 1.636, "bond_order": 0.75, "charge": -0.96, "hydrogen_bonds_accepted": 0, "angle_from_the_leaving_atom": 112}]}, {"point": "saddle 1", "what": "Between the two ends of its descents, Si6–F10 forms.", "unstable_mode_per_cm": "84i", "that_mode_mostly_changes": ["Si6–F10"], "free_energy_at_25_C_kJ_per_mol": {"ωB97M-V": -6.6, "PBE0-D3(BJ)": 10.1, "r²SCAN-D4": -15.5, "LC-ωPBE-D3(BJ)": 5.9, "ωB97M-V in C-PCM": -16.6}, "energy_without_thermal_terms_by_ωB97M-V_kJ_per_mol": -102.6, "centre": "Si6", "centre's_charge": 1.87, "centre's_neighbours": [{"atoms": "Si6–O5", "group": "O(Sn), which leaves", "length_ang": 1.627, "bond_order": 0.78, "charge": -1.06, "hydrogen_bonds_accepted": 0}, {"atoms": "Si6–O7", "group": "OH", "length_ang": 1.682, "bond_order": 0.67, "charge": -0.92, "hydrogen_bonds_accepted": 1, "angle_from_the_leaving_atom": 118}, {"atoms": "Si6–O8", "group": "OH", "length_ang": 1.729, "bond_order": 0.58, "charge": -0.9, "hydrogen_bonds_accepted": 1, "angle_from_the_leaving_atom": 96}, {"atoms": "Si6–O9", "group": "OH", "length_ang": 1.67, "bond_order": 0.72, "charge": -0.92, "hydrogen_bonds_accepted": 0, "angle_from_the_leaving_atom": 120}, {"atoms": "Si6–F10", "group": "F", "length_ang": 2.003, "bond_order": 0.3, "charge": -0.65, "hydrogen_bonds_accepted": 1, "angle_from_the_leaving_atom": 88}]}, {"point": "intermediate 1", "what": "an adduct", "molecules": "SiSnH₁₀O₉F⁻ + H₂O", "free_energy_at_25_C_kJ_per_mol": {"ωB97M-V": -9.1, "PBE0-D3(BJ)": 4.7, "r²SCAN-D4": -18.9, "LC-ωPBE-D3(BJ)": 2.4, "ωB97M-V in C-PCM": -24.7}, "energy_without_thermal_terms_by_ωB97M-V_kJ_per_mol": -107.0, "centre": "Si6", "centre's_charge": 1.9, "centre's_neighbours": [{"atoms": "Si6–O5", "group": "O(Sn), which leaves", "length_ang": 1.703, "bond_order": 0.64, "charge": -1.08, "hydrogen_bonds_accepted": 0}, {"atoms": "Si6–O7", "group": "OH", "length_ang": 1.687, "bond_order": 0.69, "charge": -0.93, "hydrogen_bonds_accepted": 0, "angle_from_the_leaving_atom": 93}, {"atoms": "Si6–O8", "group": "OH", "length_ang": 1.711, "bond_order": 0.62, "charge": -0.88, "hydrogen_bonds_accepted": 1, "angle_from_the_leaving_atom": 92}, {"atoms": "Si6–O9", "group": "OH", "length_ang": 1.709, "bond_order": 0.63, "charge": -0.88, "hydrogen_bonds_accepted": 1, "angle_from_the_leaving_atom": 93}, {"atoms": "Si6–F10", "group": "F", "length_ang": 1.759, "bond_order": 0.46, "charge": -0.67, "hydrogen_bonds_accepted": 0, "angle_from_the_leaving_atom": 180}]}, {"point": "saddle 2", "what": "Between the two ends of its descents, H21 moves from O3 to O11 and H25 moves from O11 to O5.", "unstable_mode_per_cm": "1193i", "that_mode_mostly_changes": ["O3–H21", "O11–H21", "O5–H25", "O11–H25"], "free_energy_at_25_C_kJ_per_mol": {"ωB97M-V": 6.3, "PBE0-D3(BJ)": 13.9, "r²SCAN-D4": -15.8, "LC-ωPBE-D3(BJ)": 12.3, "ωB97M-V in C-PCM": -7.5}, "energy_without_thermal_terms_by_ωB97M-V_kJ_per_mol": -76.0, "centre": "Si6", "centre's_charge": 1.9, "centre's_neighbours": [{"atoms": "Si6–O5", "group": "O(Sn), which leaves", "length_ang": 1.733, "bond_order": 0.57, "charge": -0.97, "hydrogen_bonds_accepted": 1}, {"atoms": "Si6–O7", "group": "OH", "length_ang": 1.702, "bond_order": 0.64, "charge": -0.87, "hydrogen_bonds_accepted": 1, "angle_from_the_leaving_atom": 91}, {"atoms": "Si6–O8", "group": "OH", "length_ang": 1.689, "bond_order": 0.67, "charge": -0.9, "hydrogen_bonds_accepted": 1, "angle_from_the_leaving_atom": 92}, {"atoms": "Si6–O9", "group": "OH", "length_ang": 1.68, "bond_order": 0.7, "charge": -0.93, "hydrogen_bonds_accepted": 0, "angle_from_the_leaving_atom": 90}, {"atoms": "Si6–F10", "group": "F", "length_ang": 1.765, "bond_order": 0.46, "charge": -0.67, "hydrogen_bonds_accepted": 0, "angle_from_the_leaving_atom": 179}], "other_changing_bonds": [{"atoms": "O3–H21", "length_ang": 1.219, "bond_order": 0.42}, {"atoms": "O5–H25", "length_ang": 1.265, "bond_order": 0.37}, {"atoms": "O11–H21", "length_ang": 1.203, "bond_order": 0.43}, {"atoms": "O11–H25", "length_ang": 1.164, "bond_order": 0.47}]}, {"point": "intermediate 2", "what": "an adduct", "molecules": "SiSnH₁₀O₉F⁻ + H₂O", "free_energy_at_25_C_kJ_per_mol": {"ωB97M-V": -32.5, "PBE0-D3(BJ)": -16.5, "r²SCAN-D4": -40.5, "LC-ωPBE-D3(BJ)": -20.7, "ωB97M-V in C-PCM": -48.8}, "energy_without_thermal_terms_by_ωB97M-V_kJ_per_mol": -127.3, "centre": "Si6", "centre's_charge": 1.91, "centre's_neighbours": [{"atoms": "Si6–O5", "group": "OH(Sn), which leaves", "length_ang": 1.828, "bond_order": 0.46, "charge": -0.86, "hydrogen_bonds_accepted": 0}, {"atoms": "Si6–O7", "group": "OH", "length_ang": 1.699, "bond_order": 0.64, "charge": -0.88, "hydrogen_bonds_accepted": 1, "angle_from_the_leaving_atom": 88}, {"atoms": "Si6–O8", "group": "OH", "length_ang": 1.654, "bond_order": 0.74, "charge": -0.95, "hydrogen_bonds_accepted": 0, "angle_from_the_leaving_atom": 92}, {"atoms": "Si6–O9", "group": "OH", "length_ang": 1.677, "bond_order": 0.7, "charge": -0.93, "hydrogen_bonds_accepted": 0, "angle_from_the_leaving_atom": 87}, {"atoms": "Si6–F10", "group": "F", "length_ang": 1.724, "bond_order": 0.49, "charge": -0.66, "hydrogen_bonds_accepted": 0, "angle_from_the_leaving_atom": 177}]}, {"point": "saddle 3", "what": "Between the two ends of its descents, Si6–O5 breaks.", "unstable_mode_per_cm": "152i", "that_mode_mostly_changes": ["O5–Si6"], "free_energy_at_25_C_kJ_per_mol": {"ωB97M-V": -21.5, "PBE0-D3(BJ)": -4.8, "r²SCAN-D4": -30.8, "LC-ωPBE-D3(BJ)": -6.6, "ωB97M-V in C-PCM": -35.9}, "energy_without_thermal_terms_by_ωB97M-V_kJ_per_mol": -113.1, "centre": "Si6", "centre's_charge": 1.93, "centre's_neighbours": [{"atoms": "Si6–O5", "group": "OH(Sn), which leaves", "length_ang": 2.241, "bond_order": 0.23, "charge": -0.85, "hydrogen_bonds_accepted": 1}, {"atoms": "Si6–O7", "group": "OH", "length_ang": 1.637, "bond_order": 0.76, "charge": -0.95, "hydrogen_bonds_accepted": 0, "angle_from_the_leaving_atom": 87}, {"atoms": "Si6–O8", "group": "OH", "length_ang": 1.661, "bond_order": 0.71, "charge": -0.92, "hydrogen_bonds_accepted": 0, "angle_from_the_leaving_atom": 79}, {"atoms": "Si6–O9", "group": "OH", "length_ang": 1.637, "bond_order": 0.76, "charge": -0.95, "hydrogen_bonds_accepted": 0, "angle_from_the_leaving_atom": 84}, {"atoms": "Si6–F10", "group": "F", "length_ang": 1.666, "bond_order": 0.54, "charge": -0.63, "hydrogen_bonds_accepted": 0, "angle_from_the_leaving_atom": 174}]}, {"point": "the products' complex", "molecules": "SnH₇O₆⁻ + SiH₃O₃F + H₂O", "free_energy_at_25_C_kJ_per_mol": {"ωB97M-V": -42.0, "PBE0-D3(BJ)": -35.8, "r²SCAN-D4": -58.1, "LC-ωPBE-D3(BJ)": -30.1, "ωB97M-V in C-PCM": -62.7}, "energy_without_thermal_terms_by_ωB97M-V_kJ_per_mol": -127.4, "centre": "Si6", "centre's_charge": 1.98, "centre's_neighbours": [{"atoms": "Si6–O5", "group": "OH(Sn), which leaves", "length_ang": 3.478, "bond_order": 0, "charge": -0.91, "hydrogen_bonds_accepted": 1}, {"atoms": "Si6–O7", "group": "OH", "length_ang": 1.625, "bond_order": 0.77, "charge": -0.96, "hydrogen_bonds_accepted": 0}, {"atoms": "Si6–O8", "group": "OH", "length_ang": 1.626, "bond_order": 0.77, "charge": -0.96, "hydrogen_bonds_accepted": 0}, {"atoms": "Si6–O9", "group": "OH", "length_ang": 1.626, "bond_order": 0.77, "charge": -0.96, "hydrogen_bonds_accepted": 0}, {"atoms": "Si6–F10", "group": "F", "length_ang": 1.609, "bond_order": 0.62, "charge": -0.59, "hydrogen_bonds_accepted": 0}]}], "barrier": {"at_25_C_kJ_per_mol": {"ωB97M-V": 61.1, "PBE0-D3(BJ)": 61.0, "r²SCAN-D4": 52.8, "LC-ωPBE-D3(BJ)": 60.1, "ωB97M-V in C-PCM": 61.3}, "range_over_the_methods_kJ_per_mol": 8.5, "that_range_as_percent_of_ωB97M-V's_barrier": 14, "by_ωB97M-V_it_runs": "from the reactants' complex to saddle 2", "its_parts_by_ωB97M-V_kJ_per_mol": {"energy_in_a_vacuum": 73.0, "the_continuum": -7.9, "zero_point_energy": -10.2, "thermal_enthalpy": -4.7, "minus_T_times_entropy": 10.8}, "the_same_rise_by_the_structures'_B3LYP-D4_kJ_per_mol": 73.9}, "rates": [{"celsius": 25, "barrier_by_ωB97M-V_kJ_per_mol": 61.1, "log10_of_the_rate_per_second_with_1_mol_per_L_of_etchant": {"ωB97M-V": 2.1, "PBE0-D3(BJ)": 2.1, "r²SCAN-D4": 3.5, "LC-ωPBE-D3(BJ)": 2.3, "ωB97M-V in C-PCM": 2.1}}, {"celsius": 80, "barrier_by_ωB97M-V_kJ_per_mol": 62.8, "log10_of_the_rate_per_second_with_1_mol_per_L_of_etchant": {"ωB97M-V": 3.6, "PBE0-D3(BJ)": 3.6, "r²SCAN-D4": 4.8, "LC-ωPBE-D3(BJ)": 3.7, "ωB97M-V in C-PCM": 3.5}}], "another_path": {"mechanism": "associative: the centre takes a new group, and the bond breaks afterwards", "points": ["the reactants' complex", {"point": "saddle 4", "what": "Between the two ends of its descents, Si6–F10 forms.", "unstable_mode_per_cm": "199i", "that_mode_mostly_changes": ["Si6–F10"], "free_energy_at_25_C_kJ_per_mol": {"ωB97M-V": 14.8, "PBE0-D3(BJ)": 30.0, "r²SCAN-D4": 4.3, "LC-ωPBE-D3(BJ)": 27.7, "ωB97M-V in C-PCM": 3.4}, "energy_without_thermal_terms_by_ωB97M-V_kJ_per_mol": -74.3, "centre": "Si6", "centre's_charge": 1.91, "centre's_neighbours": [{"atoms": "Si6–O5", "group": "OH(Sn), which leaves", "length_ang": 1.681, "bond_order": 0.64, "charge": -0.87, "hydrogen_bonds_accepted": 0}, {"atoms": "Si6–O7", "group": "OH", "length_ang": 1.65, "bond_order": 0.73, "charge": -0.9, "hydrogen_bonds_accepted": 1, "angle_from_the_leaving_atom": 112}, {"atoms": "Si6–O8", "group": "OH", "length_ang": 1.646, "bond_order": 0.76, "charge": -0.91, "hydrogen_bonds_accepted": 0, "angle_from_the_leaving_atom": 115}, {"atoms": "Si6–O9", "group": "OH", "length_ang": 1.669, "bond_order": 0.69, "charge": -0.94, "hydrogen_bonds_accepted": 0, "angle_from_the_leaving_atom": 102}, {"atoms": "Si6–F10", "group": "F", "length_ang": 2.219, "bond_order": 0.21, "charge": -0.68, "hydrogen_bonds_accepted": 1, "angle_from_the_leaving_atom": 82}]}, "intermediate 2", "saddle 3", "the products' complex"], "barrier_at_25_C_kJ_per_mol": {"ωB97M-V": 69.5, "PBE0-D3(BJ)": 77.1, "r²SCAN-D4": 72.6, "LC-ωPBE-D3(BJ)": 75.5, "ωB97M-V in C-PCM": 72.2}}, "net_reaction": {"about": "That bond's reaction with the neutral reagent, between separate molecules in the continuum with no explicit water, each at 1 mol/L but for water, which is pure. Against eight measured equilibria, ωB97M-V's net reactions are 28 kJ/mol (109%) too favourable for the four in which HF replaces a borate's OH, and 6 (47%) off on average for the rest. Against the NBS tables (Wagman et al., J. Phys. Chem. Ref. Data 11, Suppl. 2, 1982), ωB97M-V in SMD hydrates a lone HF 14 kJ/mol (43%) too weakly, and a water 4 kJ/mol (16%) too strongly, which by itself makes the side with HF too high.", "smiles": "F + O[Si](O)(O)[O][Sn]([OH])([OH])[OH] >> O[Si](O)(O)F + [OH][Sn]([OH])([OH])[OH]", "free_energy_at_25_C_kJ_per_mol": {"ωB97M-V": -40.5, "PBE0-D3(BJ)": -38.7, "r²SCAN-D4": -43.3, "LC-ωPBE-D3(BJ)": -37.7, "CCSD(T)": -40.5, "ωB97M-V in C-PCM": -37.1}, "energy_without_thermal_terms_by_ωB97M-V_kJ_per_mol": -19.6}, "other_saddles_or_held_points": {"about": "These are the structures' own B3LYP-D4 energies, with no thermal terms, above the reactants' complex. None is on the paths above.", "list": [{"between": ["the products' complex", "intermediate 1"], "is_a_saddle": true, "energy_kJ_per_mol": 98.6, "changing_bonds_ang": ["O–Si 1.83", "O–H 1.35", "O–H 1.29", "O–H 1.15", "O–H 1.11"]}]}, "starts_in_the_search": 10236, "series": ["Si(OH)₃ bound to a metal through O, in which what changes is the group that leaves", "Si(OH)₃–OSn(OH)₃ with each etchant"], "structures_ang": {"the separate cluster": ["O 0.504 0.751 -1.901", "Si 0.842 1.477 -0.471", "O 2.439 1.799 -0.317", "O 0.208 2.984 -0.417", "O 0.300 0.541 0.753", "Sn -0.671 -1.180 0.846", "O -0.505 -1.707 -1.067", "O -2.489 -0.993 1.578", "O 0.161 -2.402 2.144", "H 0.115 -0.151 -1.858", "H 3.061 1.056 -0.338", "H -0.752 3.082 -0.500", "H -1.252 -2.238 -1.394", "H -3.032 -0.382 1.050", "H 1.071 -2.635 1.892"], "the reactants' complex": ["O 2.522 -0.791 0.362", "Sn 0.536 -1.067 0.829", "O 0.726 -0.974 2.847", "O 0.517 -3.096 0.773", "O 0.139 0.910 0.583", "Si 0.837 2.110 -0.248", "O 0.826 3.543 0.571", "O 2.398 1.705 -0.581", "O -0.003 2.473 -1.605", "F -1.253 0.383 -2.481", "O -3.056 0.243 -0.630", "O -1.676 -1.191 1.047", "O 0.134 -1.312 -1.337", "H 2.836 -1.476 -0.249", "H 0.678 -0.053 3.149", "H 0.809 -3.454 1.626", "H 1.421 3.618 1.331", "H 2.612 0.772 -0.299", "H -0.497 1.706 -2.009", "H -2.413 0.359 -1.385", "H -3.203 1.133 -0.276", "H -2.005 -2.102 0.971", "H -2.225 -0.625 0.403", "H -0.202 -2.193 -1.568", "H -0.460 -0.621 -1.825"], "saddle 1": ["O -2.202 2.711 -0.683", "Sn -1.135 1.128 0.021", "O -2.293 1.281 1.685", "O 0.043 1.185 -1.643", "O -0.255 -0.539 0.783", "Si 0.584 -1.769 0.127", "O 1.142 -1.604 -1.451", "O 2.100 -1.348 0.843", "O 0.529 -3.285 0.825", "F -1.104 -2.364 -0.773", "O 2.702 1.237 0.960", "O 0.390 2.416 0.994", "O -2.552 -0.322 -0.931", "H -1.862 2.979 -1.550", "H -2.065 0.565 2.297", "H 0.559 0.362 -1.721", "H 0.502 -1.924 -2.103", "H 2.840 -1.927 0.613", "H -0.251 -3.787 0.549", "H 3.174 1.469 0.146", "H 1.311 1.979 0.998", "H 2.511 0.256 0.886", "H 0.176 2.626 1.919", "H -2.785 -0.112 -1.851", "H -2.058 -1.210 -0.940"], "intermediate 1": ["O -1.667 1.994 -0.324", "Sn -1.164 0.209 0.580", "O -3.022 -0.548 0.279", "O -1.690 0.654 2.497", "O 0.777 0.631 0.768", "Si 2.274 -0.098 0.411", "O 3.153 1.222 0.985", "O 1.944 -1.441 1.419", "O 1.895 -0.251 -1.248", "F 3.825 -0.845 0.051", "O -1.858 1.304 -2.908", "O -0.587 -1.915 1.194", "O -0.671 -0.652 -1.454", "H -0.939 2.629 -0.231", "H -3.039 -1.115 -0.506", "H -0.919 0.988 2.981", "H 2.551 1.911 1.303", "H 2.629 -2.126 1.394", "H 2.572 -0.714 -1.764", "H -2.784 1.145 -3.147", "H 0.402 -1.879 1.391", "H -1.885 1.701 -1.992", "H -1.030 -2.197 2.010", "H -1.089 -0.070 -2.143", "H 0.324 -0.538 -1.545"], "saddle 2": ["O -2.463 1.175 1.217", "Sn -1.548 0.215 -0.331", "O -2.036 -1.657 0.609", "O -0.993 1.815 -1.459", "O 0.285 0.062 0.654", "Si 1.887 0.578 0.241", "O 1.923 -0.495 -1.080", "O 1.372 2.166 -0.011", "O 2.450 0.080 1.744", "F 3.525 1.073 -0.192", "O -0.107 -1.885 2.018", "O -0.477 -1.157 -1.821", "O -3.233 -0.098 -1.432", "H -1.799 1.609 1.776", "H -2.099 -2.384 -0.031", "H -0.160 2.155 -1.072", "H 2.722 -0.443 -1.624", "H 2.080 2.750 -0.319", "H 3.403 0.208 1.849", "H -0.312 -1.644 2.934", "H -1.131 -1.904 1.387", "H 0.504 -0.982 -1.674", "H -0.665 -0.928 -2.746", "H -3.335 0.612 -2.084", "H 0.205 -0.920 1.448"], "intermediate 2": ["O -2.421 1.188 1.203", "Sn -1.506 0.295 -0.377", "O -1.864 -1.582 0.392", "O -0.856 2.097 -1.088", "O 0.398 0.287 0.655", "Si 2.139 0.608 0.200", "O 2.091 -0.798 -0.752", "O 1.757 2.035 -0.542", "O 2.491 0.493 1.836", "F 3.808 0.829 -0.170", "O -0.167 -1.718 2.457", "O -0.247 -0.801 -1.929", "O -3.006 0.250 -1.760", "H -2.867 0.527 1.756", "H -1.661 -2.271 -0.260", "H -1.058 2.204 -2.030", "H 2.910 -0.970 -1.240", "H 0.790 2.165 -0.730", "H 3.438 0.559 2.023", "H -0.608 -1.411 3.264", "H -0.892 -1.808 1.780", "H 0.699 -0.880 -1.598", "H -0.209 -0.360 -2.793", "H -3.491 -0.587 -1.702", "H 0.330 -0.351 1.405"], "saddle 3": ["O -0.540 -2.091 -1.322", "Sn 0.968 -0.754 -0.872", "O 2.198 -1.089 -2.470", "O 2.040 -2.021 0.311", "O -0.082 -0.170 0.863", "Si -2.297 0.144 1.003", "O -2.462 -1.362 0.382", "O -1.846 0.298 2.594", "O -2.021 1.380 -0.034", "F -3.916 0.442 1.257", "O 1.029 2.198 1.549", "O -0.052 0.819 -1.733", "O 2.466 0.879 -0.267", "H -0.231 -3.006 -1.237", "H 1.918 -0.557 -3.231", "H 2.915 -2.188 -0.074", "H -1.735 -1.707 -0.208", "H -2.589 0.458 3.194", "H -1.268 1.250 -0.677", "H 0.509 2.937 1.197", "H 0.165 -0.745 1.603", "H 0.465 1.394 1.405", "H -0.438 0.561 -2.584", "H 2.055 1.522 0.381", "H 2.752 1.407 -1.030"], "the products' complex": ["O -0.966 -1.621 -0.757", "Sn 0.537 -0.198 -0.671", "O 1.047 -0.299 -2.648", "O 2.028 -1.540 -0.146", "O 0.097 0.215 1.305", "Si -3.346 0.387 0.849", "O -3.336 -1.103 0.201", "O -2.359 0.520 2.134", "O -3.096 1.558 -0.251", "F -4.839 0.611 1.407", "O 4.035 -0.132 0.854", "O -0.630 1.450 -1.107", "O 2.236 1.344 -0.459", "H -1.017 -2.002 -1.647", "H 1.670 -1.028 -2.788", "H 1.647 -2.299 0.321", "H -2.444 -1.368 -0.199", "H -1.383 0.406 1.897", "H -2.158 1.569 -0.630", "H 3.980 -0.054 1.819", "H 0.613 -0.364 1.887", "H 3.347 -0.812 0.602", "H -0.592 1.637 -2.057", "H 2.989 0.973 0.085", "H 1.940 2.149 -0.002"], "saddle 4": ["O -2.207 2.726 -0.970", "Sn -0.893 1.336 -0.286", "O -1.736 1.277 1.558", "O -0.073 0.955 -2.098", "O 0.411 -0.426 0.488", "Si 0.932 -1.866 -0.205", "O 0.547 -1.968 -1.807", "O 0.993 -3.158 0.813", "O 2.564 -1.593 -0.420", "F -1.225 -2.366 -0.051", "O 2.117 1.012 1.867", "O 0.665 2.566 0.280", "O -2.353 -0.290 -0.670", "H -2.088 2.867 -1.922", "H -1.089 1.570 2.218", "H 0.145 0.011 -2.206", "H -0.365 -2.262 -1.957", "H 0.109 -3.465 1.068", "H 3.121 -1.625 0.369", "H 1.871 1.119 2.798", "H 1.667 1.761 1.383", "H 1.102 0.004 1.084", "H 0.314 3.375 0.685", "H -2.582 -0.353 -1.612", "H -1.949 -1.208 -0.406"]}, "run_times": ["search by a learned potential (OrbMol-v2) plus a model of solvation (25 atoms): 630 s on 32 vCPUs (AMD EPYC).", "convergence of saddles, with the descents to their ends, by B3LYP-D4 in C-PCM water, in PySCF, 7 runs (25 atoms): 303 to 863 s each on 8 vCPUs (AMD EPYC, Intel Xeon).", "relaxation of the lowest candidates by B3LYP-D4 in C-PCM water, in PySCF, 5 runs (15 to 25 atoms): 231 to 497 s each on 8 vCPUs (AMD EPYC, Intel Xeon).", "search by a learned potential (OrbMol-v2) plus a model of solvation, 5 runs (10 to 25 atoms): 97 to 1,525 s each on 16 vCPUs (AMD EPYC, Intel Xeon).", "vibrations by B3LYP-D4 in C-PCM water, in PySCF, 9 runs (15 to 25 atoms): 227 to 1,471 s each on 16 vCPUs (AMD EPYC, Intel Xeon).", "def2-TZVPD single points in PySCF, in four functionals in SMD water, and in ωB97M-V also in C-PCM and a vacuum, 10 runs (25 atoms): 509 to 874 s each on 8 vCPUs (AMD EPYC, Intel Xeon).", "relaxation of the lowest candidates by B3LYP-D4 in C-PCM water, in PySCF, 4 runs (2 to 10 atoms): 12 to 149 s each on 4 vCPUs (AMD EPYC, Intel Xeon).", "vibrations by B3LYP-D4 in C-PCM water, in PySCF, 4 runs (2 to 10 atoms): 7 to 149 s each on 4 vCPUs (AMD EPYC, Intel Xeon).", "search by a learned potential (OrbMol-v2) plus a model of solvation, 3 runs (2 to 9 atoms): 11 to 143 s each on 4 vCPUs (AMD EPYC).", "def2-TZVPD single points in PySCF, in four functionals in SMD water, and in ωB97M-V also in C-PCM and a vacuum, 5 runs (2 to 15 atoms): 11 to 347 s each on 4 vCPUs (AMD EPYC, Intel Xeon)."]}